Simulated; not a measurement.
{"formula": "LaNb7O19", "space_group": "P321", "property": "core-level shift in X-ray photoemission", "of": {"line": "O 1s", "reference": "IrO₂, in space group 136"}, "method": {"name": "r²SCAN without spin–orbit coupling, with a core electron taken out of one atom in a supercell of 162 atoms, and the valence electrons relaxed (ΔSCF). Our own script subtracts the reference crystal's result", "program": "VASP 6.6.1, with our DFT code and pydefect 0.10.1 for a charged supercell's images", "known_error": "In our tests on 16 lines of oxides with a gap, 11 shifts were 0.4 to 1.5 eV above the measured ones, by 1.1 on average, and the others, which were Ti's and those of the narrow-gap Bi₂O₂Se, were up to 0.8 below them."}, "notes": ["The hole leaves the supercell charged. The screening part includes a correction of +0.23 eV for its periodic images, with the electrons' permittivity of 5.8 to 6.0 that our DFT code gives in r²SCAN.", "Counted from the valence band's top, as the known error's measurements of such crystals are too, a shift tells as much of that top as of the atom's charge. Counted from the Fermi level, as most spectra are, the line would lie higher by up to that top's real distance from the conduction band. The top is r²SCAN's, whose error differs between kinds of state, so a small shift between two crystals with unlike tops may be the functional's.", "The sites of O are numbered as the structure lists them, and a value without a site is the mean over its atoms.", "A positive shift is a higher binding energy than the reference's. The initial-state part is from the level's depth in the ground state, and the screening part is positive where the hole is screened less well than in the reference. Satellites, vibrations and surfaces are left out.", "The level's depth is from the crystal's own cell, and the screening part from two runs of the supercell with the same settings, with the hole and without. There the hole's atom is a species of its own, and the others may have softer PAW files.", "The reference was calculated at its measured structure.", "The remaining notes are on the crystal's structure and ground state.", "The gap in r²SCAN is typically 20 to 30% too narrow, by our tests."], "values": {"binding_energy_from_the_valence_band_top_eV": 527.91, "binding_energy_shift_eV": -2.09, "initial_state_part_eV": -3.16, "screening_part_eV": 1.07, "binding_energy_from_the_valence_band_top_by_site_eV": {"O1": 528.42, "O2": 528.29, "O3": 527.81, "O4": 527.89, "O5": 528.11, "O6": 527.53, "O7": 527.72, "O8": 527.85, "O9": 527.95, "O10": 527.98}, "binding_energy_shift_by_site_eV": {"O1": -1.58, "O2": -1.71, "O3": -2.19, "O4": -2.11, "O5": -1.89, "O6": -2.47, "O7": -2.28, "O8": -2.15, "O9": -2.05, "O10": -2.02}, "initial_state_part_by_site_eV": {"O1": -2.85, "O2": -2.92, "O3": -3.32, "O4": -3.34, "O5": -2.93, "O6": -3.4, "O7": -3.26, "O8": -3.13, "O9": -3.16, "O10": -3.13}, "screening_part_by_site_eV": {"O1": 1.27, "O2": 1.21, "O3": 1.13, "O4": 1.23, "O5": 1.04, "O6": 0.93, "O7": 0.98, "O8": 0.98, "O9": 1.11, "O10": 1.11}, "counted_from": "the valence band's top", "reference_counted_from": "the Fermi level"}, "structure": {"cell": {"a": 6.255, "c": 20.11}, "sites": [["La", "2d", "1/3", "2/3", 0.1537], ["Nb", "2d", "1/3", "2/3", 0.8414], ["Nb", "3e", 0.6448, 0, 0], ["Nb", "3f", 0.359, 0, 0.5], ["Nb", "6g", 0.0004, 0.359, 0.3124], ["O", "2d", "1/3", "2/3", 0.0226], ["O", "2d", "1/3", "2/3", 0.2854], ["O", "2d", "1/3", "2/3", 0.511], ["O", "2d", "1/3", "2/3", 0.6821], ["O", "3e", 0.2429, 0, 0], ["O", "3f", 0.757, 0, 0.5], ["O", "6g", -0.0002, 0.7546, 0.6927], ["O", "6g", 0.0347, 0.4133, 0.4032], ["O", "6g", 0.0537, 0.4287, 0.7907], ["O", "6g", 0.0575, 0.6206, 0.9058]], "relaxed_in": "r²SCAN", "starting_structure": "a measured one from the Crystallography Open Database"}, "ground_state": {"method": "r²SCAN", "program": "our DFT code", "energy_above_hull_meV_per_atom": 0, "magnetic_order": "none"}, "run_times": {"this_property": ["Our DFT code, r²SCAN DFPT permittivity and Born charges with their ground state (54 atoms, 36 k-points, further k-points of its own for the field's response): 61 s on 16 vCPUs (AMD EPYC).", "pydefect, image-charge correction: 2 s on 4 vCPUs (Intel Xeon).", "Its runs, timed or not, include those on its reference."]}}